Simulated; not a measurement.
{"formula": "RbNdMo2O8", "space_group": "Pbcn", "property": "point defect", "of": {"defect": "interstitial O"}, "method": {"name": "HSE06 supercell at one k-point, with the atoms held where r²SCAN left them after a search in PBEsol, and corrected for its size", "program": "VASP 6.6.1, with our DFT code for the band gap and the permittivities, and pydefect 0.10.1 for the correction"}, "notes": ["Each charge's spin was chosen at a k-point that splits degenerate levels, and in PBEsol unless another came close there, so a higher one may be the true one. Only its likeliest places were calculated, so a lower one may have been missed. Only the nearest neighbours are listed, so longer bonds may be left out.", "The remaining notes are on the crystal's structure and ground state.", "Nd is calculated as trivalent, with its 4f electrons held in the core, so their moment and levels are left out. Its PAW file is pslibrary's, regenerated with an added f projector that was set by agreement with VASP.", "The gap in r²SCAN is usually too narrow, but the 4f levels that are left out, above all Pr's and Tb's, can really lie inside a wide gap, and make the real one narrower still."], "caution": "Some of these results are doubtful; see the notes after them.", "values": {"host_band_gap_eV": 5.13, "stable_charges": [2, 1, 0, -2], "transition_levels": [{"charges": "+2/+1", "above_valence_band_eV": 1.26, "below_conduction_band_eV": 3.87}, {"charges": "+1/0", "above_valence_band_eV": 1.45, "below_conduction_band_eV": 3.68}, {"charges": "0/-2", "above_valence_band_eV": 3.21, "below_conduction_band_eV": 1.92}]}, "structure": {"cell": {"a": 5.184, "b": 19.056, "c": 8.261}, "sites": [["Rb", "4c", 0, 0.2299, 0.25], ["Nd", "4c", 0, 0.9933, 0.25], ["Mo", "8d", 0.0197, 0.3995, 0.5158], ["O", "8d", 0.1034, 0.3156, 0.9748], ["O", "8d", 0.2348, 0.4091, 0.683], ["O", "8d", 0.2205, 0.4015, 0.3431], ["O", "8d", 0.2452, 0.4629, 0.0011]], "relaxed_in": "r²SCAN", "starting_structure": "a measured one from the Crystallography Open Database"}, "ground_state": {"method": "r²SCAN", "program": "our DFT code", "energy_above_hull_meV_per_atom": 0, "magnetic_order_without_4f_moments": "none"}, "notes_on_the_results": {"notes": ["Charges from +4 to −2 were calculated, in a supercell of 96 atoms whose images lie 9.8 Å apart. There, at one mean-value k-point, away from Γ, VASP relaxed 27 defect structures with PBEsol, and then, with r²SCAN, the best at each charge that the defect held. A relaxation stops, often at its first step in the second functional, once it is predicted to gain under 4 meV more in the first or 8 meV in the second, and that gain is counted. One that runs out of steps may have up to 50 meV left. The size correction (after Kumagai and Oba) uses a static permittivity taken as 6.3 to 10.4 by axis. In our DFT code's perturbation theory with r²SCAN a polar vibration is too near zero in frequency to fix the permittivity, and that vibration is taken as real and very soft.", "VASP then ran HSE06 on five of the defect's structures and on the perfect cell, with the atoms held. Those are the states that were stable in r²SCAN or might become so, and the hybrid hasn't tested any other charge. The valence-band top is the perfect cell's highest level, moved by r²SCAN's step from its k-point to the true top, and the gap of 5.1 eV is HSE06's by our DFT code. The 4f electrons of Nd are held in the core, so any band edge, level or trapping that they would bring is left out.", "As the Fermi level rises through the gap, the defect's charge goes from +2 to +1, then 0, then −2. (+2/+1) lies 1.26 eV above the valence-band top and 3.87 eV below the conduction-band bottom. (+1/0) lies 1.45 eV above the valence-band top and 3.68 eV below the conduction-band bottom. (0/−2) lies 3.21 eV above the valence-band top and 1.92 eV below the conduction-band bottom. It takes more than one electron at once (negative U), and there the charge −1 lies 0.49 eV higher.", "Counting from the valence-band top, the study from r²SCAN's energies, in the same gap, has (+2/+1) at 1.04 eV; (+1/0) at 1.42 eV; (0/−2) at 3.08 eV.", "At a charge of −2, it has 2 Mo at 2.12 Å, 4 O at 2.45 to 2.52 Å and 2 Nd at 2.49 Å, and 2 O atoms have moved 0.8 Å away from it. At a charge of 0, it has 1 O at 1.50 Å. At a charge of +1, with one unpaired electron and 94% of the atoms' spin on two O, it has 1 O at 1.35 Å. At a charge of +2, with two unpaired electrons and 98% of the atoms' spin on two O, it has 1 O at 1.23 Å, and one Rb atom has moved 1.2 Å away from it.", "At a charge of +2, HSE06 leaves a force of 2.6 eV/Å, net of any in the perfect cell, on an atom, so that state might gain up to some tenths of an eV by relaxing.", "The charge +1 is stable by only 0.09 eV, which is within this method's error, so it may not be stable at all. In such a compound of Mo, HSE06's gap may be too wide as well as too narrow, and the levels' depths err with it."], "on_the_method": {"known_error": "This sort of defect wasn't checked systematically, but donors' levels deeper than 0.1 eV were 0.3 eV from measured ones on average, and anion vacancies' 0.5 eV."}}, "run_times": {"this_property": ["Our DFT code, r²SCAN single point (48 atoms, 12 k-points): 31 s on 4 vCPUs (AMD EPYC).", "Our DFT code, HSE06 single point with band energies (48 atoms, 8 k-points, bands at 1 k-point): 2.8 min on 32 vCPUs (AMD EPYC).", "Our DFT code, r²SCAN single point with band energies (48 atoms, 24 k-points, bands at 4 k-points): 17 s on 16 vCPUs (AMD EPYC).", "Our DFT code, r²SCAN DFPT Γ-point phonons, permittivity and Born charges with their ground state (48 atoms, 12 k-points): 29 min on 16 vCPUs (AMD EPYC).", "pydefect, finite-size charge corrections, 31 runs: 2 to 4 s each on 4 vCPUs, summing to 83 s.", "Its runs, timed or not, include those on the perfect crystal, and the semilocal search for the defect's structures."]}}